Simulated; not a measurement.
{"formula": "Ca6SbAs2I3", "space_group": "C2/m", "property": "relaxed structure and formation energy", "method": {"name": "r²SCAN+rVV10", "program": "dft"}, "notes": ["A learned potential took the relaxation's first steps, and DFT finished it. No distortion of lower symmetry was looked for, except any that an order of spins or orbitals brings, so the crystal may be unstable against one.", "The values with spin–orbit coupling rest on a further run, with no atom moved. All the others leave it out.", "The hull is built from a list of measured and predicted phases of these elements, in the same method. Most of those were relaxed by a learned potential and then loosely by DFT, which in a few left the potential's cell as it was.", "A label such as Ca1 counts that element's sites, in the structure's order.", "Our list of phases has no other structure of this formula, so none was compared.", "The gap in r²SCAN+rVV10 is typically 20 to 30% too narrow, by our tests.", "With spin–orbit coupling a gap in r²SCAN+rVV10 is usually too narrow, so it needn't be nearer the real one than the gap without."], "values": {"formation_energy_eV_per_atom": -1.59, "energy_above_hull_meV_per_atom": 10, "cohesive_energy_eV_per_atom": 3.8, "band_gap_eV": 1.64, "gap_is_direct": false, "least_direct_gap_eV": 1.91, "density_g_per_cm3": 3.9, "volume_Å3_per_atom": 31.68, "magnetic_order": "none", "formation_energy_with_spin_orbit_eV_per_atom": -1.583, "band_gap_with_spin_orbit_eV": 1.52, "least_direct_gap_with_spin_orbit_eV": 1.85, "dimensions_of_bonding": 3, "is_polar": false, "nearest_neighbours_Å": {"Ca–As": 2.91, "Ca–Sb": 3.05, "Ca–I": 3.32}, "neighbours": {"Ca1": "2 As at 2.91 Å, 1 Sb at 3.05 Å and 3 I (1 at 3.32 and 2 at 3.44 Å)", "Ca2": "2 As at 2.91 Å, 1 Sb at 3.05 Å and 3 I (1 at 3.32 and 2 at 3.44 Å)", "Sb": "6 Ca at 3.05 Å [octahedron, angles 81 to 99°]", "As": "6 Ca at 2.91 Å", "I1": "6 Ca (2 at 3.32 and 4 at 3.44 Å)", "I2": "6 Ca (2 at 3.32 and 4 at 3.44 Å)"}, "shortest_distances_of_other_pairs_Å": {"Ca–Ca": 3.77}, "lowest_mixture_of_other_formulas": [{"formula": "Ca2AsI", "space_group": "R-3m", "share_of_atoms": 0.533, "formation_energy_eV_per_atom": -1.653, "structure_is_from": "the Materials Project"}, {"formula": "Ca3AsI3", "space_group": "I4_132", "share_of_atoms": 0.233, "formation_energy_eV_per_atom": -1.765, "structure_is_from": "the Materials Project"}, {"formula": "Ca8Sb5I", "space_group": "I-4", "share_of_atoms": 0.233, "formation_energy_eV_per_atom": -1.315, "structure_is_from": "Alexandria"}], "energy_above_that_mixture_meV_per_atom": 10}, "structure": {"cell": {"a": 7.69, "b": 13.321, "c": 7.852, "beta": 109.03}, "sites": [["Ca", "4i", 0.2814, 0, 0.8013], ["Ca", "8j", 0.24, 0.1738, 0.1989], ["Sb", "2a", 0, 0, 0], ["As", "4g", 0, 0.3334, 0], ["I", "2d", 0, 0.5, 0.5], ["I", "4h", 0, 0.1662, 0.5]], "relaxed_in": "r²SCAN+rVV10", "before_relaxation": {"source": "a calculated one from the Alexandria database", "space_group": "C2/m", "cell": {"a": 7.759, "b": 13.442, "c": 7.968, "beta": 108.9}, "sites": [["Ca", "4i", 0.2822, 0, 0.8032], ["Ca", "8j", 0.2394, 0.1739, 0.1972], ["Sb", "2a", 0, 0, 0], ["As", "4g", 0, 0.3334, 0], ["I", "2d", 0, 0.5, 0.5], ["I", "4h", 0, 0.167, 0.5]]}}, "notes_on_the_results": {"notes": ["Through its 2 As and 3 I, each Ca shares edges with 8 Ca, and corners with 9 Ca (Ca–As/I–Ca 84 to 180°). That count leaves out Sb.", "The formation energy is relative to fcc Ca, rhombohedral Sb, grey As and solid I₂.", "No moments survive from a start with parallel spins.", "The band gap is indirect, from Γ to the zone-boundary point k = (0.5, 0.5, −0.5). The least direct gap lies at the zone-boundary point k = (0, 1, 0). Here k is in the reciprocal axes of the conventional cell."], "on_the_method": {"known_error": "On compounds with a large volume per atom in our tests, it missed measured formation enthalpies by 0.06 eV per atom and volumes by 1.7% on average. Its competing phases and elements may have used any of our builds. Put on one zero, their energies agreed within 0.13 meV per atom in nine of ten, but about one magnetic run in fifty ended in another state."}}, "run_times": {"relaxation_and_ground_state": ["The learned potential PET-MAD, first guess at the structure, which DFT may not use (12 atoms): 11 s on 4 vCPUs (AMD EPYC).", "r²SCAN+rVV10 single point, 2 runs (12 atoms, 3×3×3 k-mesh): 8 s and 12 s (spin-polarised) on 4 vCPUs.", "r²SCAN+rVV10 single point (12 atoms, 108 k-points): 11 s on 16 vCPUs (Intel Xeon).", "r²SCAN+rVV10 relaxation (12 atoms, 3×3×3 k-mesh, 5 steps): 6 s on 16 vCPUs (Intel Xeon).", "r²SCAN+rVV10 single point with band energies, 2 runs (12 atoms, 3×3×3 k-mesh): 11 s (bands at 47 k-points) and 23 s (bands at 69 k-points) on 16 vCPUs (Intel Xeon).", "r²SCAN+rVV10 single point with band energies (12 atoms, 3×3×3 k-mesh, bands at 15 k-points): 13 s on 4 vCPUs (AMD EPYC).", "r²SCAN+rVV10+SOC single point with band energies, 2 runs (12 atoms, 3×3×3 k-mesh): 24 s (bands at 11 k-points) and 37 s (with a search for the band edges over many further k-points) on 16 vCPUs (Intel Xeon).", "Together these used 33 vCPU-minutes."]}}